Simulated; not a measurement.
{"formula": "La2RhIr3P4", "space_group": "P-4m2", "property": "Mössbauer parameters", "of": {"nucleus": "193Ir"}, "method": {"name": "r²SCAN", "program": "dft", "known_error": "These runs use the DFT code's usual PAW data, as the ground state did."}, "notes": ["The hyperfine field rests on the calculated magnetic order, leaves out its orbital and dipolar parts, which can be as large, and isn't given as a value. It has hardly been tested at this nucleus, and may be several times off.", "Spin–orbit coupling is left out, which can move the gradients at and beside Ir. In our tests it moved some heavy elements' by next to nothing, and Bi's in Bi₂Se₃ by over half.", "The gradients are those of the magnetic state, whose order, uneven filling of the orbitals or slight distortion can give a site a gradient or an asymmetry that the structure's symmetry forbids."], "caution": "Some of these results are doubtful; see the notes after them.", "structure": {"cell": {"a": 4.219, "c": 9.583}, "sites": [["La", "2g", 0, 0.5, 0.2577], ["Rh", "1a", 0, 0, 0], ["Ir", "1b", 0.5, 0.5, 0], ["Ir", "2g", 0, 0.5, 0.6103], ["P", "1c", 0.5, 0.5, 0.5], ["P", "1d", 0, 0, 0.5], ["P", "2g", 0, 0.5, 0.8633]], "relaxed_in": "r²SCAN", "starting_structure": "a calculated one from the Alexandria database"}, "values": {"sites": {"Ir1": {"isomer_shift_mm_per_s": -0.88, "quadrupole_splitting_mm_per_s": -2.75, "Vzz_1e21_V_per_m2": -17.9, "asymmetry": 0, "Vzz_axis": "along c", "contact_hyperfine_field_T": null}, "Ir2": {"isomer_shift_mm_per_s": 0.56, "quadrupole_splitting_mm_per_s": -0.21, "Vzz_1e21_V_per_m2": -1.29, "asymmetry": 0.68, "Vzz_axis": "along c (towards a neighbouring P)", "contact_hyperfine_field_T": null}}, "mean_isomer_shift_mm_per_s": 0.08}, "ground_state": {"method": "r²SCAN", "program": "dft", "energy_above_hull_meV_per_atom": 8, "magnetic_order": "ferromagnetic", "kind_of_order_is_decided_in_this_method": false}, "notes_on_the_results": {"notes": ["The parameters are for atoms at rest. Velocities are for the γ ray of 73 keV. The splitting has the sign of eQVzz, for the ground level's tabulated quadrupole moment Q of +751 mb (Stone, IAEA, INDC(NDS)-0833, 2021). A site's number counts its element's sites in the structure's order.", "At Ir1 the calculation gives a contact hyperfine field of +4.8 T, counted as positive along the crystal's net spin moment.", "At Ir2, a coarser mesh of k-points changes the quadrupole splitting by 0.02 mm/s.", "At Ir2 the calculation gives a contact hyperfine field of −0.9 T, counted as positive along the crystal's net spin moment.", "By Löwdin's projections in the DFT code, Ir1's d orbitals hold 8.03 electrons, and dxy + dx²−y² − (dxz + dyz)/2 − dz² is −0.16, with z along the axis of Vzz; Ir2's d orbitals hold 8.01 electrons, and dxy + dx²−y² − (dxz + dyz)/2 − dz² is −0.14, with z along the axis of Vzz. These counts move charge from anions to cations, so they compare only between sites with like neighbours, and to about 0.03 electron. A positive imbalance makes Vzz more positive, but uneven p orbitals, which aren't counted, often outweigh it.", "The isomer shift is against Ir metal, from the density at the nucleus by a straight line that is fitted to the measured shifts of 7 sites. So few sites make the known error itself unsure, and five of them are complex ions, which we calculated in salts of our own choice.", "The remaining notes are on the crystal's structure and ground state.", "The magnetic order is undecided, since the lowest states are too close to rank with confidence. DFT often gives a metal weak moments that the real one lacks, so this one's may not be real.", "Spin–orbit coupling takes the ground state's largest spin moment from 0.16 to 0.11 μB."]}, "run_times": {"this_property": ["r²SCAN single point with electric field gradients (10 atoms, 2,352 k-points, spin-polarised): 7.2 min on 16 vCPUs (Intel Xeon).", "r²SCAN single point with electric field gradients on a coarser k-mesh as a check (10 atoms, 1,152 k-points, spin-polarised): 5.9 min on 4 vCPUs (Intel Xeon).", "r²SCAN single point (10 atoms, 576 k-points, spin-polarised): 38 s on 16 vCPUs (AMD EPYC).", "Together these used 2.5 vCPU-hours."]}}